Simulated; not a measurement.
{"material": "amorphous Ga₀.₆Hf₀.₄O₁.₇ on 4H-SiC", "family": "amorphous insulators on GaN and silicon carbide", "design": {"channel": "4H-SiC", "host": "Ga", "guest": "Hf", "share": 0.4, "nitrogen": 0}, "what": "one cell of amorphous Ga₀.₆Hf₀.₄O₁.₇", "formula": "Ga24Hf16O68", "method": "Quenched from the melt with the learned potential PET-MAD, which also gave the vibrations, and relaxed with its cell in r²SCAN (our DFT code). The gap with vibrations is from one snapshot, so its difference from the gap at rest is noisy. A gap is at Γ. It passes over one filled level for every 20 anions, and up to as many empty ones that are spread over fewer than ten atoms. The optical permittivity is from r²SCAN in VASP.", "check_against_measurements": {"summary": "Barriers for holes were compared with 18 photoemission values from three groups, mostly of simple oxides on GaN. A change of insulator within one group's values was 0.63 eV off, against 1.03 eV for predicting no change, but among the metal oxides alone it was hardly better than predicting no change. Barriers for electrons failed the same check (1.6 eV off, no better than no change), and oxynitrides, the interface's own dipole and the other properties are unchecked.", "properties": {"barrier for holes": {"bar": "missed, with an error in a change of 0.63 eV, where 0.5 was allowed and predicting no change gives 1.03", "least_change_taken_as_resolved": "0.65 eV"}}, "failed": {"barrier for electrons": "an error in a change of 1.63 eV, against a bar of 0.50 and 1.60 for predicting no change"}}, "known_limit": "Against 12 measured cases on GaN and SiC, ten of this method's conduction edges were within about 0.8 eV, as often high as low. MgO's was about 3 eV too low, and that of an oxide of Al and Ti 1.5 eV too high. So a change in the barrier for electrons between insulators was no better than predicting none.", "caveats": ["By our own rule, a cell is partly crystallised if its cations' strongest Bragg peak is over half a perfect crystal's. Glassy ones have 0.15 to 0.4 of it, and some lie between.", "The hybrid's gaps of these glasses can miss those of real films by about 2 eV either way. Silica's is 9.9 eV against a measured 8.9 (Afanas'ev and Stesmans, 2000), and MgO's barriers on GaN are 2.3 eV for holes and 0.1 for electrons, against a measured 1.2 and 2.8 (Supardan and colleagues, 2019)."], "quench_ps": 14.7, "partly_crystallised": false, "density_g_cm3": 6.386, "optical_permittivity_zz": 3.414, "gap_ev": {"r2scan": 3.556, "hse06": 4.678, "dielectric_dependent_pbe0": 5.845, "dielectric_dependent_pbe0_with_vibrations": 5.418}, "cations": {"Ga": {"anions_around": 4.333, "median_bond_angstrom": 1.888}, "Hf": {"anions_around": 5.875, "median_bond_angstrom": 2.095}}, "largest_force_left_ev_angstrom": 0.027, "structure_from_learned_potential": {"lattice_angstrom": [[11.38, 0.0, 0.0], [0.0, 11.38, 0.0], [0.0, 0.0, 11.38]], "sites_fractional": [["O", 0.8132, 0.2489, 0.9942], ["O", 0.9369, 0.3773, 0.1817], ["Ga", 0.5084, 0.7528, 0.2451], ["O", 0.7628, 0.1013, 0.6463], ["O", 0.0947, 0.5471, 0.3247], ["O", 0.6494, 0.9141, 0.5306], ["O", 0.165, 0.5308, 0.798], ["O", 0.1116, 0.4575, 0.0591], ["O", 0.5378, 0.7251, 0.4032], ["Ga", 0.7417, 0.9374, 0.6679], ["O", 0.7682, 0.7735, 0.0462], ["Hf", 0.3983, 0.7246, 0.5289], ["O", 0.8293, 0.2055, 0.385], ["Hf", 0.3303, 0.7403, 0.0275], ["O", 0.273, 0.1027, 0.4542], ["Hf", 0.9819, 0.3293, 0.009], ["O", 0.0302, 0.6642, 0.576], ["Hf", 0.6217, 0.4198, 0.5137], ["Hf", 0.8583, 0.6264, 0.966], ["O", 0.5162, 0.7654, 0.6472], ["O", 0.5131, 0.5683, 0.7931], ["O", 0.3595, 0.5686, 0.9789], ["Hf", 0.9802, 0.8097, 0.4962], ["Ga", 0.8587, 0.775, 0.1903], ["Hf", 0.5267, 0.9949, 0.1416], ["Ga", 0.4364, 0.4606, 0.7079], ["O", 0.3391, 0.3101, 0.0199], ["O", 0.9806, 0.8718, 0.132], ["Hf", 0.7049, 0.8118, 0.401], ["O", 0.5197, 0.4706, 0.3662], ["Ga", 0.0206, 0.0223, 0.6598], ["Ga", 0.0276, 0.5173, 0.1822], ["Hf", 0.2409, 0.1578, 0.0379], ["Ga", 0.0669, 0.446, 0.4599], ["Ga", 0.854, 0.2124, 0.5586], ["O", 0.4632, 0.1002, 0.2634], ["O", 0.1268, 0.2611, 0.9382], ["O", 0.6059, 0.9738, 0.977], ["O", 0.3217, 0.6416, 0.3737], ["Ga", 0.832, 0.5594, 0.5312], ["O", 0.3751, 0.9543, 0.7543], ["O", 0.2238, 0.8133, 0.915], ["Hf", 0.6582, 0.5258, 0.2524], ["Ga", 0.8149, 0.0965, 0.0608], ["O", 0.6168, 0.8817, 0.249], ["O", 0.2609, 0.7324, 0.6585], ["O", 0.1315, 0.8099, 0.3807], ["Ga", 0.6329, 0.6692, 0.7258], ["Ga", 0.1538, 0.6035, 0.6583], ["O", 0.9459, 0.1385, 0.1639], ["Ga", 0.211, 0.9505, 0.4429], ["O", 0.1355, 0.0115, 0.0504], ["O", 0.8997, 0.9136, 0.6214], ["Ga", 0.9462, 0.2521, 0.2854], ["O", 0.508, 0.3353, 0.6285], ["O", 0.4272, 0.5398, 0.566], ["O", 0.7162, 0.8126, 0.7752], ["O", 0.2032, 0.487, 0.5374], ["Hf", 0.5568, 0.5783, 0.9733], ["Ga", 0.1854, 0.6876, 0.2974], ["O", 0.7296, 0.3083, 0.6037], ["O", 0.514, 0.7526, 0.9569], ["O", 0.6868, 0.5549, 0.6178], ["O", 0.7487, 0.4813, 0.4028], ["O", 0.5743, 0.3913, 0.9609], ["O", 0.3234, 0.3076, 0.3814], ["Ga", 0.4894, 0.9382, 0.6207], ["Ga", 0.4834, 0.0225, 0.8679], ["O", 0.0678, 0.2988, 0.3824], ["O", 0.1016, 0.039, 0.3361], ["O", 0.7039, 0.6214, 0.875], ["O", 0.5218, 0.6145, 0.1615], ["O", 0.3498, 0.373, 0.8061], ["Ga", 0.6903, 0.2116, 0.2926], ["O", 0.2135, 0.6926, 0.144], ["Ga", 0.0475, 0.0058, 0.1911], ["Ga", 0.2368, 0.8667, 0.76], ["O", 0.6884, 0.1015, 0.1675], ["Ga", 0.1845, 0.1907, 0.3502], ["O", 0.0986, 0.9622, 0.792], ["Ga", 0.6664, 0.8288, 0.9326], ["O", 0.4096, 0.8489, 0.1561], ["O", 0.8729, 0.8561, 0.3433], ["O", 0.9323, 0.6341, 0.1346], ["O", 0.5923, 0.0018, 0.7387], ["Hf", 0.0239, 0.8977, 0.9494], ["O", 0.8829, 0.0029, 0.952], ["O", 0.5268, 0.1829, 0.8343], ["Hf", 0.3497, 0.4748, 0.4215], ["O", 0.491, 0.0978, 0.5655], ["O", 0.6782, 0.3455, 0.2026], ["O", 0.9353, 0.4399, 0.5443], ["O", 0.9982, 0.1692, 0.6075], ["Hf", 0.2354, 0.4485, 0.9303], ["O", 0.7151, 0.5244, 0.0749], ["O", 0.594, 0.2526, 0.4154], ["Ga", 0.4538, 0.299, 0.912], ["O", 0.1987, 0.2018, 0.1919], ["O", 0.1133, 0.9241, 0.5676], ["Ga", 0.7101, 0.3617, 0.0439], ["O", 0.3974, 0.0627, 0.0091], ["O", 0.8173, 0.7168, 0.5087], ["O", 0.3652, 0.8922, 0.4951], ["Hf", 0.4345, 0.1703, 0.4146], ["O", 0.9091, 0.4591, 0.9304], ["O", 0.9684, 0.7411, 0.9006], ["Hf", 0.605, 0.1807, 0.6712], ["O", 0.7388, 0.6803, 0.2719]]}, "structure_after_r2scan": {"lattice_angstrom": [[11.311, 0.103, -0.072], [0.103, 11.525, -0.092], [-0.072, -0.092, 11.206]], "sites_fractional": [["O", 0.8079, 0.2463, 0.9921], ["O", 0.9367, 0.3721, 0.1785], ["Ga", 0.5103, 0.7563, 0.243], ["O", 0.7632, 0.1013, 0.6464], ["O", 0.1056, 0.5416, 0.3215], ["O", 0.6501, 0.9136, 0.5323], ["O", 0.1632, 0.5426, 0.8019], ["O", 0.1126, 0.4451, 0.0546], ["O", 0.5422, 0.7236, 0.4016], ["Ga", 0.7433, 0.9387, 0.6728], ["O", 0.7694, 0.7662, 0.0467], ["Hf", 0.4005, 0.7249, 0.5273], ["O", 0.8293, 0.2073, 0.3862], ["Hf", 0.3325, 0.7474, 0.0251], ["O", 0.2752, 0.1049, 0.4583], ["Hf", 0.9762, 0.3258, 0.9993], ["O", 0.0351, 0.6667, 0.5738], ["Hf", 0.6213, 0.4217, 0.5153], ["Hf", 0.8644, 0.6233, 0.9606], ["O", 0.5179, 0.7679, 0.6481], ["O", 0.5116, 0.5711, 0.7902], ["O", 0.3641, 0.5755, 0.9808], ["Hf", 0.983, 0.8112, 0.4996], ["Ga", 0.8618, 0.7689, 0.1908], ["Hf", 0.5248, 0.9968, 0.1436], ["Ga", 0.4344, 0.4631, 0.7048], ["O", 0.3215, 0.3072, 0.0115], ["O", 0.9819, 0.8649, 0.1344], ["Hf", 0.7069, 0.8102, 0.4019], ["O", 0.5193, 0.469, 0.3608], ["Ga", 0.0209, 0.0258, 0.6652], ["Ga", 0.0294, 0.5069, 0.1805], ["Hf", 0.2304, 0.1513, 0.0364], ["Ga", 0.0713, 0.4465, 0.4621], ["Ga", 0.8524, 0.2109, 0.5602], ["O", 0.4599, 0.1024, 0.2658], ["O", 0.1032, 0.2284, 0.9355], ["O", 0.6058, 0.974, 0.9791], ["O", 0.3227, 0.6445, 0.3697], ["Ga", 0.8333, 0.562, 0.5328], ["O", 0.3745, 0.9567, 0.7507], ["O", 0.2247, 0.8145, 0.9083], ["Hf", 0.6597, 0.5261, 0.2522], ["Ga", 0.812, 0.0952, 0.0598], ["O", 0.6189, 0.8818, 0.248], ["O", 0.2651, 0.733, 0.6558], ["O", 0.131, 0.8108, 0.3821], ["Ga", 0.6333, 0.6717, 0.7257], ["Ga", 0.1591, 0.6077, 0.6581], ["O", 0.9396, 0.1296, 0.1696], ["Ga", 0.2129, 0.9537, 0.446], ["O", 0.1374, 0.0014, 0.059], ["O", 0.9029, 0.9155, 0.6264], ["Ga", 0.9457, 0.2505, 0.2845], ["O", 0.5061, 0.3355, 0.6273], ["O", 0.4339, 0.5395, 0.5597], ["O", 0.7179, 0.8134, 0.7772], ["O", 0.2094, 0.4893, 0.5399], ["Hf", 0.5608, 0.5802, 0.971], ["Ga", 0.1833, 0.6893, 0.2932], ["O", 0.7297, 0.3093, 0.6082], ["O", 0.516, 0.7542, 0.9575], ["O", 0.689, 0.5566, 0.6185], ["O", 0.7495, 0.4803, 0.4046], ["O", 0.5632, 0.3937, 0.9638], ["O", 0.319, 0.3114, 0.3824], ["Ga", 0.4914, 0.94, 0.6182], ["Ga", 0.4824, 0.0247, 0.8674], ["O", 0.0659, 0.2994, 0.3861], ["O", 0.1019, 0.0387, 0.3416], ["O", 0.7066, 0.6194, 0.8717], ["O", 0.5251, 0.618, 0.1603], ["O", 0.3455, 0.3819, 0.8039], ["Ga", 0.6888, 0.2133, 0.293], ["O", 0.2141, 0.6956, 0.1381], ["Ga", 0.044, 0.9991, 0.1964], ["Ga", 0.2344, 0.8727, 0.7522], ["O", 0.684, 0.103, 0.1673], ["Ga", 0.1833, 0.1902, 0.3532], ["O", 0.0975, 0.9676, 0.7994], ["Ga", 0.6681, 0.8303, 0.9355], ["O", 0.4076, 0.8534, 0.1583], ["O", 0.8751, 0.8538, 0.346], ["O", 0.9386, 0.6282, 0.1328], ["O", 0.5943, 0.0051, 0.7403], ["Hf", 0.0241, 0.8934, 0.9509], ["O", 0.8784, 0.9959, 0.9528], ["O", 0.5218, 0.1842, 0.836], ["Hf", 0.3487, 0.4782, 0.4127], ["O", 0.4932, 0.0988, 0.5651], ["O", 0.6769, 0.3456, 0.2036], ["O", 0.9408, 0.4468, 0.5484], ["O", 0.9984, 0.1687, 0.6092], ["Hf", 0.2408, 0.4639, 0.9326], ["O", 0.7178, 0.5191, 0.0727], ["O", 0.5937, 0.2541, 0.4178], ["Ga", 0.4444, 0.2998, 0.9116], ["O", 0.1902, 0.2018, 0.1922], ["O", 0.122, 0.9247, 0.5774], ["Ga", 0.7032, 0.3587, 0.0428], ["O", 0.3939, 0.0616, 0.009], ["O", 0.8201, 0.7179, 0.5125], ["O", 0.3673, 0.891, 0.4919], ["Hf", 0.4329, 0.1772, 0.4177], ["O", 0.9112, 0.4579, 0.9175], ["O", 0.9711, 0.7383, 0.8977], ["Hf", 0.6056, 0.1829, 0.6734], ["O", 0.7445, 0.6769, 0.2729]]}, "run_times": ["r²SCAN and HSE06 on the channel's crystal in our DFT code (8 atoms): 8 s on 16 vCPUs (Intel Xeon).", "melt, quench and vibrations of the glass with PET-MAD, 6 runs (108 atoms): 5,828 to 6,264 s each on 4 vCPUs (AMD EPYC).", "r²SCAN relaxation of the glass in our DFT code, 6 runs (108 atoms): 236 to 1,474 s each on 16 vCPUs (AMD EPYC, Intel Xeon).", "levels of the glass in our DFT code, once with HSE06 and twice with dielectric-dependent PBE0, 6 runs (108 atoms): 441 to 980 s each on 16 vCPUs (AMD EPYC, Intel Xeon).", "melt and quench of the insulator on the channel with PET-MAD, 10 runs (288 atoms): 578 to 1,824 s each on 16 vCPUs (AMD EPYC, Intel Xeon).", "r²SCAN relaxation of the stack in our DFT code, 10 runs (384 atoms): 225 to 684 s each on 16 vCPUs (Intel Xeon)."]}